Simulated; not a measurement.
{"formula": "Pd2Pt", "space_group": "P-3m1", "property": "magnetic moments under pressure", "method": {"name": "r²SCAN, from cells of slightly less and more volume with the shape and atoms relaxed, at 0 K", "program": "dft", "known_error": "In our tests of r²SCAN on three strongly magnetic metals, the net moment's fall with pressure was within 12% of the measured one in two of them, but three times too small in YFe₂, and in 29 crystals whose d ln m/d ln V was 1 or more, another meta-GGA found no magnetic order in half, and typically differed by a factor of two in the rest."}, "notes": ["The values leave out spin–orbit coupling."], "caution": "The crystal's structure or ground state is in some doubt; see the notes after the results.", "values": {"log_moment_slope_with_log_volume": 3.07, "hydrostatic_bulk_modulus_GPa": 208}, "structure": {"cell": {"a": 2.765, "c": 6.821}, "sites": [["Pd", "2d", "1/3", "2/3", 0.335], ["Pt", "1a", 0, 0, 0]], "relaxed_in": "r²SCAN", "starting_structure": "a calculated one from the Alexandria database"}, "ground_state": {"method": "r²SCAN", "program": "dft", "energy_above_hull_meV_per_atom": 9, "magnetic_order": "ferromagnetic"}, "notes_on_the_results": {"notes": ["With 2% less and more volume (steps of 0.02 in ln V), and the shape and atoms relaxed, in the same magnetic order, the pressure changes by +4.38 and −3.95 GPa, which is a bulk modulus of 208 GPa. Each 1% of volume changes a by 0.33% and c by 0.35%.", "The integral of the spin density's size, which is 0.44 μB per atom, changes by −7.13% when squeezed and by +5.15% when stretched, so d ln m/d ln V is 3.07. The net moment changes by −0.083 and +0.059 μB per formula unit.", "The remaining notes are on the crystal's structure and ground state.", "DFT often gives a metal weak moments that the real one lacks, so this one's may not be real.", "Spin–orbit coupling takes the ground state's largest spin moment from 0.41 to 0.25 μB."]}, "run_times": {"this_property": ["r²SCAN relaxation in a fixed cell, 5 runs (3 atoms, 4,608 k-points, spin-polarised): from 8 s to 14 s (both of those: 1 step) on 16 vCPUs, summing to 59 s."]}}